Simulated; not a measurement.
{"formula": "V2O3F3", "space_group": "Cm", "property": "a calculation that gave no result", "of": {"calculation": "magnetocrystalline anisotropy", "settings": {"functional": "r2SCAN", "self-consistent": false}}, "method": {"name": "magnetocrystalline anisotropy, for the crystal as relaxed in r²SCAN+U+rVV10 (U = 1 eV on V)", "program": "dft"}, "notes": ["The remaining notes are on the crystal's structure and ground state.", "r²SCAN+U+rVV10 can choose the wrong magnetic order, or give one to a crystal that really has none.", "A U can give moments to a compound with one d electron that really has none, as it does the metal SrVO₃, and VO₂, whose ions really pair."], "caution": "The crystal's structure or ground state is in some doubt; see the notes after the results.", "structure": {"cell": {"a": 4.739, "b": 8.485, "c": 4.72, "beta": 103.83}, "sites": [["V", "2a", 0, 0, 0], ["V", "2a", 0.4847, 0, 0.4322], ["O", "2a", 0.6998, 0, 0.2054], ["O", "4b", 0.1881, 0.1451, 0.1917], ["F", "2a", 0.1958, 0, 0.696], ["F", "4b", 0.2049, 0.3582, 0.7127]], "relaxed_in": "r²SCAN+U+rVV10 (U = 1 eV on V)", "starting_structure": "a calculated one from the Alexandria database"}, "ground_state": {"method": "r²SCAN+U+rVV10", "program": "dft", "energy_above_hull_meV_per_atom": 77, "magnetic_order": "antiferromagnetic", "kind_of_order_is_decided_in_this_method": false}, "notes_on_the_results": {"notes": ["The anisotropy is not settled, since second variation couldn't be solved, and self-consistent runs alone aren't made for an order of so low a symmetry. The finest k-mesh has 84 points, with a smearing of 0.05 eV.", "The remaining notes are on the crystal's structure and ground state.", "The crystal's relaxation began in space group P1 with 8 atoms in the primitive cell, and ended within 0.03 Å of the higher symmetry of space group Cm.", "Another structure of this formula, one from the Materials Project in space group P1, lies 65 meV per atom below the crystal.", "The magnetic order is undecided, since the lowest states are too close to rank with confidence."]}, "run_times": {"this_calculation": ["r²SCAN single point with force-theorem magnetic anisotropy, stopped by an error (16 atoms, 48 k-points, spin-polarised): 41 s on 16 vCPUs (Intel Xeon).", "r²SCAN single point, 2 runs (16 atoms, spin-polarised): 44 s (48 k-points) and 70 s (84 k-points) on 4 vCPUs (Intel Xeon).", "pymatgen, Ewald sums of magnetic dipoles: 1 s on 4 vCPUs (Intel Xeon).", "Together these used 19 vCPU-minutes."]}}